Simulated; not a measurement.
{"material": "Hf0.5Zr0.5O2, as a (111) film at -1% biaxial strain", "series": ["Hf0.5Zr0.5O2, in a cell of 32 formula units, as a film at -1% strain: the film's plane changes", "Hf0.5Zr0.5O2, in a cell of 32 formula units, as a (111) film: the strain changes", "Fluorite oxides, in a cell of 32 formula units, as a (111) film at -1% strain: the host changes"], "method": "Plane-wave PAW DFT in our DFT code, with static nuclei, in a neutral periodic cell of 32 formula units, Hf16Zr16O64. Structures were searched with the learned potential PET-MAD, which also proposed the steps, and relaxed on r²SCAN+rVV10's forces at the k-point (¼, ¼, ¼). Values in r²SCAN, PBEsol and LDA are each relaxed again in that functional, on its own lattice, and HSE06's are single points on the r²SCAN+rVV10 structures. Energies, gaps and charges are taken on four k-points that include Γ, after a search for lower electronic states, which also tries spin in the main method, and in the others if the gap is narrow. A gap is between the last filled and the first empty level there, a defect's included. The smooth cutoff is centred at 570 eV, or 510 eV in HSE06. The film is a bulk cell with no surfaces, whose plane is held at this strain from the same composition's stress-free polar phase (positive is tensile). It can stretch and shear out of that plane. The polar phase's long axis is a, its polar and spacer layers alternate along b, and its polar axis is c. Space groups are those of the pure oxides. Each phase was tested for a plateau by relaxing its atoms further, towards 0.001 eV/Å, and then its cell if they moved, and any fall of over 0.5 meV per formula unit was kept. The cations are in one fixed quasi-random arrangement. Coordinations are Hoppe's effective ones, with their weighted bond lengths. Each rival phase is clamped to the same plane, in the lowest of the orientations that fit it best. The polar phase has the film's named orientation, and is listed again in its own lowest one, which is the fair match for its rivals. Lattices are in the first one's axes. The other methods keep the main one's orientations, which needn't be their lowest, as the functionals differ in how far they favour a denser one. A phase that wasn't found may last in an orientation that fits less well. Two cells' levels are lined up by the mean electrostatic potential at their O atoms. There is no vibrational, surface or interface energy.", "known_errors": ["The checks against measurements give mean differences, for r²SCAN+rVV10 unless another method is named. Our marks were set beforehand. A value's is in brackets, and changes between compositions or stresses have to be within 50% of their size, with 80% going the right way.", "The polar phase's lattice constants, against measured ones of HfO2 with Ce, Y or Zr and of ZrO2: 0.6% off on 16 values (mark 1%). This met our marks.", "The HSE06 gap, against a film of Hf0.5Zr0.5O2: 6% too high on 1 value (mark 10%). This met our marks.", "The tetragonal phase's energy over the monoclinic's at 0 K, against the heats of that change in hot HfO2 and ZrO2: 28% too high on 2 values (mark 30%); the change is 98% off. This missed our marks.", "Whether the dopants with which one lab found a high remanent polarisation (Y, La, Sr, Ba, Nd, Sm and Er) favour polar over monoclinic HfO2, at 6.25%, more than those with a low one (Al, Ga, In, Mg, Co and Ni): 42 of 42 pairs go the right way. This met our marks. The order within either group wasn't tested.", "Which way HfO2's phases move with more Y, Sr, Ba, Mg or Ce, against experiment: 5 of 6 go the right way. This met our marks. The wrong one is Mg's.", "Other dopants weren't checked, nor the effects of vacancies or strain.", "VASP's r²SCAN+rVV10 differs by 6% on 23 energies (of 36 meV per formula unit on average).", "In undoped crystals, on 33 energies (of 47 meV per formula unit on average), the differences from the RPA are 6% for r²SCAN+rVV10, 33% for r²SCAN, 13% for PBEsol, 35% for LDA and 50% for HSE06.", "A doped cell's stress-free phases are searched twice, the second time harder. So a lower form may remain.", "Another quasi-random arrangement of the dopants changed 84 energies between phases by 24% on average, and 28 meV per formula unit at most."], "doubts": ["Some of these results are doubtful; see the notes after them."], "energy_over_the_polar_phase_meV_per_formula_unit": {"monoclinic (P2₁/c)": {"r²SCAN+rVV10": 31.8, "r²SCAN": 11.8, "PBEsol": 20.8, "LDA": 41.0, "HSE06": -1.8, "methods_agree_on_the_sign": "too close to tell"}, "antipolar orthorhombic (Pbca)": {"r²SCAN+rVV10": -19.9, "r²SCAN": -16.3, "PBEsol": -16.7, "LDA": -18.5, "HSE06": -14.3, "methods_agree_on_the_sign": "yes"}, "tetragonal (P4₂/nmc)": {"r²SCAN+rVV10": 49.9, "r²SCAN": 52.4, "PBEsol": 46.7, "LDA": 35.0, "HSE06": 48.5, "methods_agree_on_the_sign": "yes"}, "best-oriented polar": {"r²SCAN+rVV10": 0.0, "r²SCAN": 0.0, "PBEsol": 0.0, "LDA": 0.0, "HSE06": 0.0, "methods_agree_on_the_sign": "too close to tell"}}, "lowest_of_these": {"r²SCAN+rVV10": "antipolar", "r²SCAN": "antipolar", "PBEsol": "antipolar", "LDA": "antipolar", "HSE06": "antipolar"}, "changes": {"from": "Hf0.5Zr0.5O2, as a (111) film at 0% biaxial strain", "the monoclinic (P2₁/c) phase's energy over that of the polar phase in the film's named orientation, in meV per formula unit": {"r²SCAN+rVV10": -15.6, "r²SCAN": -14.8, "PBEsol": -16.1, "LDA": -18.2, "HSE06": -15.0, "methods_agree_on_the_sign": "yes", "note": "In the other case a cell that this rests on has partly collapsed towards another phase or variant."}, "the antipolar orthorhombic (Pbca) phase's energy over that of the polar phase in the film's named orientation, in meV per formula unit": {"r²SCAN+rVV10": -3.8, "r²SCAN": -4.0, "PBEsol": -3.3, "LDA": -3.2, "HSE06": -4.0, "methods_agree_on_the_sign": "yes"}, "the tetragonal (P4₂/nmc) phase's energy over that of the polar phase in the film's named orientation, in meV per formula unit": {"r²SCAN+rVV10": -4.6, "r²SCAN": -4.4, "PBEsol": -4.6, "LDA": -5.9, "HSE06": -6.2, "methods_agree_on_the_sign": "yes"}, "the best-oriented polar phase's energy over that of the polar phase in the film's named orientation, in meV per formula unit": {"r²SCAN+rVV10": 0.0, "r²SCAN": 0.0, "PBEsol": 0.0, "LDA": 0.0, "HSE06": 0.0, "methods_agree_on_the_sign": "too close to tell"}, "the polar phase's gap, in eV": {"r²SCAN+rVV10": 0.02, "r²SCAN": 0.01, "PBEsol": 0.01, "LDA": 0.01, "HSE06": 0.01, "methods_agree_on_the_sign": "too close to tell"}, "the polar phase's last filled and first empty levels, in eV": {"HSE06": [0.0, 0.01]}}, "phases": {"polar orthorhombic (Pca2₁)": {"search": "PET-MAD relaxed 1 start, of which 1 kept this phase, and r²SCAN+rVV10 refined 1.", "r²SCAN+rVV10": {"a_b_c_A": [5.225, 5.023, 5.047], "angles_deg": [89.2, 89.3, 89.3], "volume_per_cation_site_A3": 33.11, "by_element": {"Hf": {"coordination": 6.8, "bond_A": 2.126, "bader_charge_e": 2.73}, "Zr": {"coordination": 6.8, "bond_A": 2.139, "bader_charge_e": 2.69}, "O": {"coordination": 3.4, "bond_A": 2.131, "bader_charge_e": -1.35}}, "mean_anion_shifts_from_fluorite_A": {"tetragonal_along_a": 0.351, "polar_along_c": 0.294, "antipolar_along_c": 0.289}, "mean_stress_in_the_plane_GPa": -4.1}, "r²SCAN": {"a_b_c_A": [5.24, 5.034, 5.062], "angles_deg": [89.2, 89.3, 89.3]}, "PBEsol": {"a_b_c_A": [5.217, 5.017, 5.04], "angles_deg": [89.2, 89.3, 89.3]}, "LDA": {"a_b_c_A": [5.173, 4.98, 4.998], "angles_deg": [89.2, 89.3, 89.3]}, "gap_eV": {"r²SCAN+rVV10": 4.6, "r²SCAN": 4.59, "PBEsol": 4.04, "LDA": 4.07, "HSE06": 5.73}}, "monoclinic (P2₁/c)": {"search": "PET-MAD relaxed 2 starts, of which 2 kept this phase, and r²SCAN+rVV10 refined 2.", "r²SCAN+rVV10": {"a_b_c_A": [5.056, 5.168, 5.373], "angles_deg": [84.2, 87.6, 89.6], "volume_per_cation_site_A3": 34.9, "by_element": {"Hf": {"coordination": 6.4, "bond_A": 2.116, "bader_charge_e": 2.73}, "Zr": {"coordination": 6.3, "bond_A": 2.126, "bader_charge_e": 2.69}, "O": {"coordination": 3.2, "bond_A": 2.125, "bader_charge_e": -1.35}}, "mean_stress_in_the_plane_GPa": 0.1}, "r²SCAN": {"a_b_c_A": [5.07, 5.18, 5.394], "angles_deg": [84.2, 87.6, 89.6]}, "PBEsol": {"a_b_c_A": [5.055, 5.164, 5.369], "angles_deg": [84.2, 87.5, 89.5]}, "LDA": {"a_b_c_A": [5.012, 5.127, 5.316], "angles_deg": [84.3, 87.6, 89.5]}, "gap_eV": {"r²SCAN+rVV10": 4.83, "r²SCAN": 4.81, "PBEsol": 4.25, "LDA": 4.25, "HSE06": 5.97}, "last_filled_and_first_empty_levels'_shifts_from_the_polar_phase_eV": {"HSE06": [-0.18, 0.05]}}, "antipolar orthorhombic (Pbca)": {"search": "PET-MAD relaxed 3 starts, of which 3 kept this phase, and r²SCAN+rVV10 refined 2.", "r²SCAN+rVV10": {"a_b_c_A": [5.222, 5.002, 5.048], "angles_deg": [89.5, 89.3, 89.6], "volume_per_cation_site_A3": 32.96, "by_element": {"Hf": {"coordination": 6.9, "bond_A": 2.13, "bader_charge_e": 2.73}, "Zr": {"coordination": 6.8, "bond_A": 2.142, "bader_charge_e": 2.69}, "O": {"coordination": 3.5, "bond_A": 2.134, "bader_charge_e": -1.35}}, "mean_stress_in_the_plane_GPa": -3.3}, "r²SCAN": {"a_b_c_A": [5.234, 5.015, 5.063], "angles_deg": [89.4, 89.4, 89.6]}, "PBEsol": {"a_b_c_A": [5.215, 4.997, 5.041], "angles_deg": [89.4, 89.3, 89.6]}, "LDA": {"a_b_c_A": [5.174, 4.959, 4.998], "angles_deg": [89.5, 89.3, 89.5]}, "gap_eV": {"r²SCAN+rVV10": 4.56, "r²SCAN": 4.54, "PBEsol": 3.99, "LDA": 4.02, "HSE06": 5.7}, "last_filled_and_first_empty_levels'_shifts_from_the_polar_phase_eV": {"HSE06": [-0.13, -0.16]}}, "tetragonal (P4₂/nmc)": {"search": "PET-MAD relaxed 3 starts, of which 3 kept this phase, and r²SCAN+rVV10 refined 3.", "r²SCAN+rVV10": {"a_b_c_A": [5.19, 5.05, 5.053], "angles_deg": [88.9, 89.6, 89.4], "volume_per_cation_site_A3": 33.1, "by_element": {"Hf": {"coordination": 6.6, "bond_A": 2.137, "bader_charge_e": 2.74}, "Zr": {"coordination": 6.7, "bond_A": 2.151, "bader_charge_e": 2.7}, "O": {"coordination": 3.3, "bond_A": 2.144, "bader_charge_e": -1.36}}, "mean_stress_in_the_plane_GPa": -2.0}, "r²SCAN": {"a_b_c_A": [5.218, 5.063, 5.065], "angles_deg": [88.9, 89.5, 89.3]}, "PBEsol": {"a_b_c_A": [5.176, 5.044, 5.046], "angles_deg": [88.9, 89.7, 89.5]}, "LDA": {"a_b_c_A": [5.111, 5.003, 5.005], "angles_deg": [88.9, 89.9, 89.8]}, "gap_eV": {"r²SCAN+rVV10": 4.8, "r²SCAN": 4.81, "PBEsol": 4.21, "LDA": 4.16, "HSE06": 5.92}, "last_filled_and_first_empty_levels'_shifts_from_the_polar_phase_eV": {"HSE06": [-0.14, 0.05]}}, "non-polar orthorhombic (Pbcn)": {"search": "PET-MAD relaxed 2 starts, of which 0 kept this phase, and r²SCAN+rVV10 refined 1.", "not_found": "In r²SCAN+rVV10 it relaxed to a structure nearer to the monoclinic phase. It ended 0.18 Å rms from the pure monoclinic phase, with 0 atoms over 0.7 Å from its sites, and 34% of the way to the Pbcn phase. That end lies at +31.7 meV per formula unit from the polar phase."}, "best-oriented polar": {"search": "PET-MAD relaxed 4 starts, of which 4 kept this phase, and r²SCAN+rVV10 refined 2.", "r²SCAN+rVV10": {"a_b_c_A": [5.225, 5.023, 5.047], "angles_deg": [89.2, 89.3, 89.3], "volume_per_cation_site_A3": 33.11, "by_element": {"Hf": {"coordination": 6.8, "bond_A": 2.126, "bader_charge_e": 2.73}, "Zr": {"coordination": 6.8, "bond_A": 2.139, "bader_charge_e": 2.69}, "O": {"coordination": 3.4, "bond_A": 2.131, "bader_charge_e": -1.35}}, "mean_stress_in_the_plane_GPa": -4.1}, "r²SCAN": {"a_b_c_A": [5.24, 5.034, 5.062], "angles_deg": [89.2, 89.3, 89.3]}, "PBEsol": {"a_b_c_A": [5.217, 5.017, 5.04], "angles_deg": [89.2, 89.3, 89.3]}, "LDA": {"a_b_c_A": [5.173, 4.98, 4.998], "angles_deg": [89.2, 89.3, 89.3]}, "gap_eV": {"r²SCAN+rVV10": 4.6, "r²SCAN": 4.59, "PBEsol": 4.04, "LDA": 4.07, "HSE06": 5.73}, "last_filled_and_first_empty_levels'_shifts_from_the_polar_phase_eV": {"HSE06": [0.0, 0.0]}}}, "r²SCAN+rVV10_structure_of_the_polar_phase": {"cell_A": [[10.45, 0.066, 0.069], [0.054, 10.045, 0.069], [0.054, 0.066, 10.094]], "fractional_positions": {"Hf": "0.0157 0.0084 0.0004; 0.0157 0.0089 0.5001; 0.9832 0.2406 0.7488; 0.0158 0.5085 0.5008; 0.9840 0.7412 0.2499; 0.2665 0.2415 0.5001; 0.2663 0.7406 0.4998; 0.4837 0.2417 0.2499; 0.4840 0.2416 0.7497; 0.5161 0.5083 0.0005; 0.5159 0.5081 0.5004; 0.4838 0.7406 0.2495; 0.7340 0.0105 0.7506; 0.7661 0.2402 0.9996; 0.7661 0.2407 0.5003; 0.7664 0.7413 0.0007", "Zr": "0.9841 0.2415 0.2496; 0.0143 0.5079 0.9998; 0.9836 0.7424 0.7494; 0.2345 0.0088 0.2506; 0.2342 0.0100 0.7495; 0.2661 0.2412 0.9997; 0.2349 0.5095 0.2508; 0.2346 0.5090 0.7497; 0.2654 0.7406 0.9998; 0.5156 0.0080 0.0003; 0.5151 0.0086 0.4998; 0.4846 0.7413 0.7491; 0.7347 0.0095 0.2500; 0.7343 0.5090 0.2505; 0.7345 0.5086 0.7506; 0.7663 0.7415 0.4998", "O": "0.1316 0.1443 0.1247; 0.1176 0.1463 0.3765; 0.1310 0.1471 0.6244; 0.1159 0.1463 0.8750; 0.0654 0.4122 0.1838; 0.1836 0.4118 0.4341; 0.0643 0.4121 0.6837; 0.1845 0.4122 0.9333; 0.1313 0.6459 0.1261; 0.1173 0.6471 0.3763; 0.1321 0.6456 0.6242; 0.1170 0.6460 0.8755; 0.0651 0.9115 0.1828; 0.1844 0.9119 0.4343; 0.0646 0.9137 0.6827; 0.1841 0.9126 0.9327; 0.3833 0.1059 0.1264; 0.3671 0.1070 0.3754; 0.3825 0.1070 0.6255; 0.3678 0.1059 0.8748; 0.3151 0.3383 0.1827; 0.4339 0.3405 0.4317; 0.3148 0.3380 0.6815; 0.4353 0.3401 0.9311; 0.3835 0.6051 0.1256; 0.3677 0.6058 0.3756; 0.3825 0.6053 0.6245; 0.3679 0.6044 0.8756; 0.3157 0.8380 0.1830; 0.4346 0.8390 0.4317; 0.3143 0.8387 0.6806; 0.4344 0.8394 0.9323; 0.6318 0.1469 0.1252; 0.6175 0.1481 0.3758; 0.6321 0.1466 0.6256; 0.6182 0.1471 0.8752; 0.5646 0.4123 0.1833; 0.6839 0.4116 0.4338; 0.5644 0.4120 0.6830; 0.6841 0.4112 0.9340; 0.6315 0.6462 0.1251; 0.6164 0.6461 0.3757; 0.6318 0.6446 0.6249; 0.6173 0.6461 0.8768; 0.5656 0.9118 0.1846; 0.6848 0.9129 0.4335; 0.5657 0.9136 0.6848; 0.6854 0.9118 0.9324; 0.8824 0.1052 0.1246; 0.8674 0.1056 0.3761; 0.8821 0.1047 0.6255; 0.8672 0.1045 0.8749; 0.8147 0.3388 0.1799; 0.9334 0.3402 0.4333; 0.8143 0.3372 0.6820; 0.9340 0.3385 0.9306; 0.8825 0.6065 0.1262; 0.8686 0.6052 0.3757; 0.8829 0.6050 0.6258; 0.8660 0.6064 0.8761; 0.8148 0.8379 0.1825; 0.9353 0.8405 0.4314; 0.8143 0.8397 0.6827; 0.9347 0.8395 0.9343"}}, "notes_on_the_results": {"doubts": ["The cell that is listed as the monoclinic phase is strongly distorted, and lies 34% of the way to the tetragonal phase."]}, "run_times": ["one phase's search with PET-MAD, and its r²SCAN+rVV10 relaxations in our DFT code, 5 runs (96 atoms): 59 to 85 s each on 4 vCPUs (AMD EPYC).", "tighter r²SCAN+rVV10 relaxations of the phases in our DFT code, 6 runs (96 atoms): 70 to 264 s each on 8 vCPUs (AMD EPYC, Intel Xeon).", "one phase's r²SCAN+rVV10 relaxations in our DFT code as a clamped film, with starts and steps from PET-MAD, 6 runs (96 atoms): 77 to 269 s each on 4 vCPUs (AMD EPYC).", "r²SCAN+rVV10 single points in our DFT code, with a search for lower electronic states and Bader charges (96 atoms): 653 s on 16 vCPUs (AMD EPYC).", "the phases, bands and saddle relaxed again in r²SCAN, in our DFT code, with steps from PET-MAD (96 atoms): 1,191 s on 8 vCPUs (AMD EPYC).", "tighter r²SCAN relaxations of the phases in our DFT code (96 atoms): 435 s on 8 vCPUs (Intel Xeon).", "r²SCAN single points in our DFT code, with a search for lower electronic states (96 atoms): 313 s on 16 vCPUs (AMD EPYC).", "the phases, bands and saddle relaxed again in PBEsol, in our DFT code, with steps from PET-MAD (96 atoms): 732 s on 8 vCPUs (AMD EPYC).", "tighter PBEsol relaxations of the phases in our DFT code (96 atoms): 162 s on 8 vCPUs (AMD EPYC).", "PBEsol single points in our DFT code, with a search for lower electronic states (96 atoms): 106 s on 16 vCPUs (AMD EPYC).", "the phases, bands and saddle relaxed again in LDA, in our DFT code, with steps from PET-MAD (96 atoms): 984 s on 8 vCPUs (AMD EPYC).", "tighter LDA relaxations of the phases in our DFT code (96 atoms): 139 s on 8 vCPUs (AMD EPYC).", "LDA single points in our DFT code, with a search for lower electronic states (96 atoms): 78 s on 16 vCPUs (AMD EPYC).", "HSE06 single points in our DFT code, with a search for lower electronic states (96 atoms): 72 s on one H200."]}